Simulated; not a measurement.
{"formula": "Ga2O3", "space_group": "C2/m", "property": "point defect", "of": {"defect": "Si on O's site", "site": ["O", "4i", 0.4963, 0, 0.7562]}, "method": {"name": "HSE06 supercell at one k-point, with the atoms relaxed from where r²SCAN left them after a search in PBEsol, and corrected for its size, with r²SCAN's changes of energy in a larger supercell of 160 atoms", "program": "VASP 6.6.1, with our DFT code for the band gap and the permittivities, and pydefect 0.10.1 for the correction", "known_error": "This sort of defect wasn't checked systematically, but donors' levels deeper than 0.1 eV were 0.3 eV from measured ones on average, and anion vacancies' 0.5 eV; those tests had no larger supercell and no relaxation in the hybrid. This method failed a later check on impurities of many sorts, though it would have passed without the cases in Ge. It missed 11 of 52 measured levels, and we allowed at most a fifth. With each missed one put at a band edge, it was off by 17% of the gap on average, and a guess of mid-gap by 24%. That leaves out 54 more, which it hadn't settled or hadn't been run for. Of the 33 in hosts other than Ge it missed 2, and was off by 9%, against that guess's 24%."}, "notes": ["The remaining notes are on the crystal's structure and ground state.", "The gap in r²SCAN is typically 20 to 30% too narrow, by our tests."], "caution": "Some of these results are doubtful; see the notes after them.", "structure": {"cell": {"a": 12.255, "b": 3.039, "c": 5.808, "beta": 103.81}, "sites": [["Ga", "4i", 0.0905, 0, 0.2948], ["Ga", "4i", 0.3413, 0, 0.1855], ["O", "4i", 0.1642, 0, 0.6092], ["O", "4i", 0.1733, 0, 0.0635], ["O", "4i", 0.4963, 0, 0.7562]], "relaxed_in": "r²SCAN", "starting_structure": "a measured one from the Crystallography Open Database"}, "values": {"host_band_gap_eV": 4.21, "further_charges_may_be_stable": true}, "ground_state": {"method": "r²SCAN", "program": "our DFT code", "energy_above_hull_meV_per_atom": 0, "magnetic_order": "none"}, "notes_on_the_results": {"notes": ["Charges from +4 to −2 were calculated, in a supercell of 80 atoms whose images lie 9.5 Å apart. There, at one mean-value k-point, away from Γ, VASP relaxed 131 defect structures with PBEsol, and then, with r²SCAN, the best at each charge that the defect held. A relaxation stops, often at its first step in the second functional, once it is predicted to gain under 4 meV more in the first or 8 meV in the second, and that gain is counted. One that runs out of steps may have up to 50 meV left. The size correction (after Kumagai and Oba) uses a static permittivity of 10.0 to 12.4 by axis. Each of three sites of O had its own search through the charges. The numbers here are for the site O3, on which the defect costs least in r²SCAN, to within 0.05 eV, at a charge of 0.", "VASP then relaxed the perfect cell and five of the defect's structures in HSE06, on the same lattice. The perfect cell's atoms moved by up to 0.01 Å, which gained 0.03 eV, and the defect's structures were given the same moves beforehand. The valence-band top is the perfect cell's highest level, moved by r²SCAN's step from its k-point to the true top. The gap of 4.21 eV is HSE06's by our DFT code on r²SCAN's structure, plus the 0.03 eV by which relaxing widened it at the cell's k-point.", "With r²SCAN, VASP also relaxed the states that are stable or nearly so in a larger supercell, of 160 atoms whose images lie 12.2 Å apart, and corrected them likewise. That changed their energies by −0.24 eV at +4, 0.00 eV at +3, +0.06 eV at +2, +0.05 eV at +1 and −0.02 eV at 0. HSE06 wasn't run in that cell, and its energies at those charges are given the same changes. A still larger cell might move a level by up to as much again, either way.", "As the Fermi level rises through the gap, the defect's charge goes from +4 to +2, then 0. (+4/+2) lies 2.95 eV above the valence-band top and 1.26 eV below the conduction-band bottom. It takes more than one electron at once (negative U), and there the charge +3 lies 0.44 eV higher. (+2/0) lies 3.34 eV above the valence-band top and 0.87 eV below the conduction-band bottom. It takes more than one electron at once (negative U), and there the charge +1 lies 0.64 eV higher. No negative state was found to be stable in the gap.", "Counting from the valence-band top, the study from r²SCAN's energies, in HSE06's gap of 4.18 eV on r²SCAN's structure, has (+4/+2) at 2.82 eV; (+2/0) at 3.29 eV.", "At a charge of 0, it has 1 O at 1.79 Å, where O had 3 Ga at 1.83 to 1.94 Å (of which 3 Ga are now 2.22 Å away), and lies 0.7 Å off the site. At a charge of +2, it has 3 O at 1.71 to 1.76 Å, where O had 3 Ga at 1.83 to 1.94 Å (of which 3 Ga are now 2.26 to 2.90 Å away), and lies 1.7 Å off the site, and one Ga atom has moved 1.0 Å away from the defect's site. At a charge of +4, it has 3 O at 1.66 to 1.72 Å, where O had 3 Ga at 1.83 to 1.94 Å (of which 3 Ga are now 2.65 to 2.75 Å away), and lies 1.4 Å off the site, and one Ga atom has moved 1.7 Å away from the defect's site.", "The defect's own relaxation in HSE06 gained 0.27 eV at +4, 0.05 eV at +3, 0.08 eV at +2, 0.04 eV at +1 and 0.04 eV at 0.", "The following capture's numbers are only for information, and aren't settled, since one of its two states isn't counted as stable. At a charge of +2 the defect can capture a hole from the valence-band top, which frees 2.51 eV. The atoms then move, by 4.7 amu^½ Å in mass-weighted distance, and give 1.30 eV to phonons, so the emission peaks at 1.21 eV. Of that relaxation, 0.44 eV is the correction for the cell's size, mostly for the ions' polarisation beyond it. The motion and its forces are only those within the cell. By the forces that set off that motion, the phonons' mean energy is 59 meV, and so the Huang–Rhys factor is 22. That makes the band 0.65 eV wide at half its height in the cold, and 0.72 eV at 300 K. The two states' parabolas cross 0.28 eV up, which is the classical barrier to capture without light. Any error in HSE06's gap passes into these energies. This capture is at the level (+3/+2), 2.51 eV above the valence-band top and 1.70 eV below the conduction-band bottom. That isn't among the levels above, since the state at a charge of +3 misses being stable by 0.44 eV where it comes nearest. In that state, with one unpaired electron and 51% of the atoms' spin on one Si and three Ga, it has 3 O at 1.70 to 1.78 Å, where O had 3 Ga at 1.83 to 1.94 Å (of which 3 Ga are now 2.67 to 2.81 Å away), and lies 1.5 Å off the site, and one Ga atom has moved 1.4 Å away from the defect's site.", "The levels on the other sites are only for information, and are from r²SCAN's energies in the first supercell, counted from HSE06's valence-band top. On O1 it costs 0.88 eV less in mid-gap, and has (+4/+1) at 3.41 eV; (+1/0) at 3.54 eV; (0/−2) at 3.92 eV. On O2 it costs 0.07 eV less in mid-gap, and has (+4/+3) at 2.32 eV; (+3/+2) at 2.93 eV; (+2/+1) not settled; (+1/0) not settled. So a lower state on another site may have been missed.", "No charge more positive than +4 was calculated, though it may reach one, so a level may be missing. Only the nearest neighbours are listed, so longer bonds may be left out. An element's sites are numbered in the order in which the structure lists them.", "HSE06 often makes so wide a gap too narrow, by a few tenths of an eV or, in the widest, by over 2 eV, so levels may lie further from one edge or both than is given, and one just inside the true gap may be missed.", "The functionals r²SCAN, HSE06 and DD-RSH-CAM agree that this defect can turn positive (a donor level), and that it is stable at a charge of +4, +2 and 0. A level counts here however deep it is, and needn't dope the crystal. Further charges may be stable in each. Of the levels that can be compared, (+4/+2) differs most: r²SCAN, HSE06 and DD-RSH-CAM put it 67%, 70% and 73% of the way up their gaps, and differ by 6% of the gap. These results aren't independent: each hybrid starts from r²SCAN's structures and spins and tries no other charge, and r²SCAN takes HSE06's band edges."]}, "run_times": {"this_property": ["Our DFT code, r²SCAN single point (10 atoms, 96 k-points): 14 s on 4 vCPUs (Intel Xeon).", "Our DFT code, HSE06 single point with band energies (10 atoms, 72 k-points, bands at 5 k-points): 32 s on 16 vCPUs (Intel Xeon).", "Our DFT code, r²SCAN single point with band energies (10 atoms, 200 k-points, bands at 4 k-points): 5 s on 4 vCPUs (Intel Xeon).", "Our DFT code, r²SCAN DFPT Γ-point phonons, permittivity and Born charges with their ground state (10 atoms, 96 k-points, further k-points of its own for the field's response): 20 s on 16 vCPUs (Intel Xeon).", "pydefect, finite-size charge corrections, 126 runs: 2 to 3 s each on 4 vCPUs, summing to 4.3 min.", "Its runs, timed or not, include those on the perfect crystal, and the semilocal search for the defect's structures."]}}